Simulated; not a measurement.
{"formula": "LiAlMo2O8", "space_group": "P-1", "property": "dielectric response", "method": {"name": "r²SCAN perturbation theory, at 0 K", "program": "dft", "known_error": "In our tests against measurements, in r²SCAN, electronic permittivities under 5, in transition metals' compounds, were typically 10% off (4 crystals), and static ones under 20 were 4% off (85, mostly measured at room temperature)."}, "notes": ["The indices and the reflectance, at normal incidence, hold well below the gap and above the vibrations, and the polarisability is by Clausius and Mossotti's relation. A single permittivity is a mean over directions, and the single index and the reflectance follow from the mean electronic permittivity. The principal indices are listed lowest first, and the birefringence is their spread.", "Tensors have x along a and y in the plane of a and b, and a Born tensor is that of the atom at its site's listed position, with a row for each direction of the field. An element's sites are numbered in the structure's order.", "The listed frequencies are harmonic, at Γ and transverse, with each degenerate set given once. Stability away from Γ wasn't calculated.", "The remaining notes are on the crystal's structure and ground state.", "In a wide-gap oxide of Ti, V, Nb, Ta, Mo or W, the gap in r²SCAN is typically 0 to 15% below the measured edge of absorption, by our tests."], "values": {"static_permittivity": 8.94, "electronic_permittivity": 3.44, "ionic_permittivity": 5.51, "refractive_index": 1.85, "principal_refractive_indices": [1.834, 1.851, 1.876], "birefringence": 0.041, "reflectance_below_the_gap": 0.089, "electronic_polarisability_Å3_per_formula_unit": 16.0, "static_permittivity_tensor": [[8.58, -0.05, -0.93], [-0.05, 8.97, -0.62], [-0.93, -0.62, 9.28]], "electronic_permittivity_tensor": [[3.4, 0.01, 0.03], [0.01, 3.47, -0.06], [0.03, -0.06, 3.43]], "born_charges_e": [{"site": "Li", "mean": 1.39, "tensor": [[1.44, -0.08, -0.11], [-0.09, 1.42, -0.02], [-0.17, 0.01, 1.3]]}, {"site": "Al", "mean": 4.02, "tensor": [[4.25, -0.34, -0.38], [-0.33, 3.93, 0.38], [0.28, 0.22, 3.87]]}, {"site": "Mo1", "mean": 4.02, "tensor": [[4.01, 0.26, 0.25], [0.09, 3.74, -0.1], [-0.01, -0.37, 4.31]]}, {"site": "Mo2", "mean": 4.46, "tensor": [[3.97, -0.05, 0.04], [0.3, 5.09, -0.7], [-0.19, -0.25, 4.32]]}, {"site": "O1", "mean": -1.38, "tensor": [[-2.28, -0.64, 0.32], [-0.78, -1.05, 0.28], [0.14, 0.04, -0.82]]}, {"site": "O2", "mean": -1.83, "tensor": [[-2.96, -0.66, -0.79], [-0.65, -0.94, -0.2], [-0.71, -0.2, -1.61]]}, {"site": "O3", "mean": -1.69, "tensor": [[-0.97, 0, 0.35], [0.04, -0.77, 0.31], [0.16, 0.15, -3.34]]}, {"site": "O4", "mean": -1.34, "tensor": [[-0.63, 0, -0.01], [-0.13, -0.79, 0.31], [0.26, 0.31, -2.6]]}, {"site": "O5", "mean": -1.52, "tensor": [[-1.11, -0.76, 0.16], [-0.7, -2.68, 0.35], [0.32, 0.46, -0.78]]}, {"site": "O6", "mean": -1.78, "tensor": [[-2.63, 0.94, 0.45], [1.04, -1.68, -0.24], [0.28, -0.1, -1.03]]}, {"site": "O7", "mean": -2.22, "tensor": [[-1.32, 0.31, -0.01], [0.21, -3.47, -0.81], [-0.08, -0.47, -1.86]]}, {"site": "O8", "mean": -2.12, "tensor": [[-1.78, 1.0, -0.27], [1.0, -2.81, 0.45], [-0.29, 0.21, -1.77]]}], "infrared_active_frequencies_cm-1": [84, 126, 137, 143, 181, 207, 214, 233, 250, 260, 283, 284, 288, 318, 330, 334, 356, 366, 384, 387, 410, 424, 429, 503, 528, 688, 772, 853, 871, 919, 948, 962, 979], "permittivity_that_each_adds": [0.11, 0.05, 0.08, 0.26, 0.11, 0.24, 0.04, 0.38, 0.12, 0.22, 0.1, 0.27, 0.3, 0.37, 0.08, 0.04, 0.07, 0.21, 0.03, 0.37, 0.39, 0.1, 0.09, 0.27, 0.25, 0.41, 0.1, 0.06, 0.17, 0.08, 0.03, 0.07, 0.02], "other_optical_frequencies_cm-1": [81, 89, 116, 132, 144, 156, 174, 180, 197, 205, 231, 253, 270, 285, 295, 302, 321, 331, 372, 377, 384, 394, 405, 409, 437, 458, 490, 518, 755, 809, 841, 865, 908, 940, 970, 1002], "highest_polar_longitudinal_frequency_cm-1": 1031}, "structure": {"cell": {"a": 6.626, "b": 7.024, "c": 7.184, "alpha": 90.93, "beta": 110.7, "gamma": 105.29}, "sites": [["Li", "2i", 0.2311, 0.0535, 0.2438], ["Al", "2i", 0.4089, 0.5995, 0.8243], ["Mo", "2i", 0.1776, 0.5322, 0.2855], ["Mo", "2i", 0.3328, 0.0771, 0.7893], ["O", "2i", 0.0912, 0.9854, 0.8361], ["O", "2i", 0.1202, 0.5536, 0.8433], ["O", "2i", 0.2514, 0.5396, 0.5477], ["O", "2i", 0.2498, 0.0762, 0.5356], ["O", "2i", 0.281, 0.774, 0.24], ["O", "2i", 0.3136, 0.3681, 0.2207], ["O", "2i", 0.4241, 0.3467, 0.8905], ["O", "2i", 0.4752, 0.8762, 0.8458]], "relaxed_in": "r²SCAN", "starting_structure": "a measured one from the Crystallography Open Database"}, "ground_state": {"method": "r²SCAN", "program": "dft", "energy_above_hull_meV_per_atom": 0, "magnetic_order": "none"}, "notes_on_the_results": {"notes": ["Of the 5.51 that the ions add to the mean permittivity, 0.41 comes from the vibration at 688 cm⁻¹ (kinetic energy 82% O and 16% Mo). The lowest vibration that adds 0.1 or more is at 84 cm⁻¹ (53% Mo and 44% O), and adds 0.11. The polar vibrations' mean frequency, weighted by what each adds and taken over inverse squares, is 258 cm⁻¹.", "The lowest optical vibration's kinetic energy is 52% Mo and 43% O, and the highest one's 91% O.", "The structure's symmetry forbids piezoelectricity."]}, "run_times": {"this_property": ["r²SCAN DFPT Γ-point phonons, permittivity and Born charges with their ground state (24 atoms, 36 k-points, further k-points of its own for the field's response): 89 s on 16 vCPUs (Intel Xeon)."]}}